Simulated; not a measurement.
{"formula": "Zr3Co8Al", "space_group": "R3m", "property": "relaxed structure and formation energy", "method": {"name": "r²SCAN", "program": "dft", "known_error": "On magnetic metals in our tests, it missed measured formation enthalpies by 0.08 eV per atom and volumes by 2% on average. Its competing phases and elements may have used any of our builds. Put on one zero, their energies agreed within 0.13 meV per atom in nine of ten, but about one magnetic run in fifty ended in another state."}, "notes": ["A learned potential took the relaxation's first steps, and DFT finished it. No distortion of lower symmetry was looked for, except any that an order of spins or orbitals brings, so the crystal may be unstable against one.", "The hull is built from a list of measured and predicted phases of these elements, in the same method. Most of those were relaxed by a learned potential and then loosely by DFT, which in a few left the potential's cell as it was.", "In our tests the cohesive energies of 22 transition metals missed by 0.4 eV per atom on average, and a compound carries its elements' errors in proportion.", "The states at the Fermi level are averaged over about 0.1 eV.", "A label such as Zr1 counts that element's sites, in the structure's order.", "The formation energy is relative to ω-Zr (lower in r²SCAN than its usual form), ferromagnetic fcc Co (lower in r²SCAN than its usual form) and fcc Al.", "The relaxed crystal is itself among the listed phases, one from the Materials Project.", "r²SCAN puts the magnetic metals Cr, Fe and Co too low in energy beside many of their compounds, so one that has been made can seem unstable, most of all where that element is among its competing phases. In our tests, the formation energies of CoSb, Co₂P, Zr₂Co, HfCo₂, FeGe, FeSi and Cr₃Si lay about 0.1 to 0.2 eV per atom above measured ones, but those of Pt's alloys with Cr or Fe (CrPt₃, FePt, FePt₃ and Fe₃Pt) lay about as far below.", "r²SCAN can give a metal moments that are too large, or that the real one lacks, and can choose the wrong order."], "values": {"formation_energy_eV_per_atom": -0.249, "energy_above_hull_meV_per_atom": 65, "cohesive_energy_eV_per_atom": 5.12, "band_gap_eV": 0.0, "states_at_fermi_level_per_eV_per_atom": 0.93, "unenhanced_sommerfeld_coefficient_mJ_per_K2_per_mol_of_atoms": 2.2, "density_g_per_cm3": 7.93, "volume_Å3_per_atom": 13.48, "magnetic_order": "ferromagnetic", "kind_of_order_is_decided_in_this_method": true, "net_moment_μB_per_formula_unit": 9.08, "dimensions_of_bonding": 3, "is_polar": true, "nearest_neighbours_Å": {"Co–Co": 2.41, "Zr–Co": 2.76, "Co–Al": 2.77}, "neighbours": {"Zr1": "12 Co (3 at 2.76, 3 at 2.83 and 6 at 2.88 Å), 3 Al at 2.92 Å and 1 Zr at 3.03 Å", "Zr2": "12 Co (6 at 2.84, 3 at 2.85 and 3 at 2.89 Å) and 4 Zr at 3.03 Å", "Zr3": "12 Co (6 at 2.79, 3 at 2.87 and 3 at 2.97 Å), 1 Al at 2.92 Å and 3 Zr at 3.03 Å", "Co1": "6 Co (3 at 2.41 and 3 at 2.43 Å), 3 Zr at 2.83 Å and 3 Al at 2.83 Å [icosahedron]", "Co2": "6 Co (3 at 2.43 and 3 at 2.44 Å) and 6 Zr (3 at 2.85 and 3 at 2.87 Å) [icosahedron]", "Co3": "6 Co (2 at 2.41, 2 at 2.43 and 2 at 2.44 Å), 4 Zr (1 at 2.76, 2 at 2.79 and 1 at 2.89 Å) and 2 Al at 2.87 Å [icosahedron]", "Co4": "6 Co at 2.41 to 2.44 Å, 1 Al at 2.77 Å and 5 Zr (2 at 2.84, 2 at 2.88 and 1 at 2.97 Å) [icosahedron]", "Al": "12 Co (3 at 2.77, 3 at 2.83 and 6 at 2.87 Å) and 4 Zr at 2.92 Å"}, "lowest_mixture_of_other_formulas": [{"formula": "Zr6Co23", "space_group": "Fm-3m", "share_of_atoms": 0.569, "formation_energy_eV_per_atom": -0.195, "structure_is_from": "the Materials Project"}, {"formula": "Co2ZrAl", "space_group": "Fm-3m", "share_of_atoms": 0.333, "formation_energy_eV_per_atom": -0.513, "structure_is_from": "the Materials Project"}, {"formula": "ZrCo", "space_group": "Pm-3m", "share_of_atoms": 0.098, "formation_energy_eV_per_atom": -0.318, "structure_is_from": "the Materials Project"}], "energy_above_that_mixture_meV_per_atom": 65}, "structure": {"cell": {"a": 4.852, "c": 23.8}, "sites": [["Zr", "3a", 0, 0, 0], ["Zr", "3a", 0, 0, 0.1272], ["Zr", "3a", 0, 0, 0.5087], ["Co", "3a", 0, 0, 0.3163], ["Co", "3a", 0, 0, 0.8163], ["Co", "9b", 0.1658, 0.8342, 0.9], ["Co", "9b", 0.167, 0.833, 0.3987], ["Al", "3a", 0, 0, 0.6314]], "relaxed_in": "r²SCAN", "before_relaxation": {"source": "a calculated one from the Materials Project", "space_group": "R3m", "cell": {"a": 4.852, "c": 23.802}, "sites": [["Zr", "3a", 0, 0, 0], ["Zr", "3a", 0, 0, 0.1283], ["Zr", "3a", 0, 0, 0.5099], ["Co", "3a", 0, 0, 0.3163], ["Co", "3a", 0, 0, 0.8166], ["Co", "9b", 0.1673, 0.8327, 0.9013], ["Co", "9b", 0.1687, 0.8313, 0.399], ["Al", "3a", 0, 0, 0.6306]]}}, "notes_on_the_results": {"notes": ["Another structure of this formula, one built by analogy with a form of Zr₃Mn₈Al, in space group P3m1, lies 11 meV per atom above the crystal."]}, "run_times": {"relaxation_and_ground_state": ["r²SCAN single point, 2 runs (12 atoms, spin-polarised): 46 s (256 k-points, light settings) and 60 s (64 k-points) on 4 vCPUs.", "r²SCAN single point, 5 runs (spin-polarised, light settings): from 91 s to 3.3 min (both of those: 24 atoms, 128 k-points) on 16 vCPUs, summing to 13 min.", "r²SCAN single point, 2 runs (12 atoms, 256 k-points, spin-polarised, light settings): 31 to 32 s each on one H100 GPU.", "r²SCAN relaxation, 4 runs (12 atoms, spin-polarised): from 69 s (256 k-points, 7 steps) to 2.8 min (240 k-points, 3 steps) on 4 vCPUs, summing to 6.3 min.", "r²SCAN relaxation, 2 runs (24 atoms, 128 k-points, spin-polarised, 5 steps): 5 s each on one H100 GPU.", "r²SCAN relaxation (12 atoms, 256 k-points, spin-polarised, 8 steps): 40 s on 16 vCPUs (AMD EPYC).", "r²SCAN single point, 17 runs: from 12 s (12 atoms, 256 k-points, light settings) to 10 min (24 atoms, 392 k-points, spin-polarised) on 4 vCPUs, summing to 28 min.", "r²SCAN single point (24 atoms, 128 k-points, spin-polarised, light settings): 37 s on 16 vCPUs (AMD EPYC).", "r²SCAN single point, with its SCF unconverged, 4 runs (24 atoms, 128 k-points, spin-polarised, light settings): 4.4 to 7.3 min each on 4 vCPUs, summing to 22 min.", "r²SCAN single point (12 atoms, 64 k-points, spin-polarised): 9 s on 4 vCPUs (AMD EPYC 9R45).", "r²SCAN relaxation (12 atoms, 256 k-points, spin-polarised, 6 steps): 95 s on 4 vCPUs (Intel Xeon).", "r²SCAN single point with band energies (12 atoms, 784 k-points, bands at 154 k-points, spin-polarised): 3.9 min on 4 vCPUs (Intel Xeon Platinum 8488C).", "Together these used 8.0 vCPU-hours and 72 s of an H100."]}}